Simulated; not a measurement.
{"formula": "K3HoV2O8", "space_group": "P-3m1", "property": "elastic stiffness", "method": {"name": "r²SCAN, from the stresses under strains of about 1% with the atoms relaxed, at 0 K", "program": "our DFT code", "known_error": "In our tests of r²SCAN on semiconductors and insulators without moments, the bulk modulus was typically 6% from the measured one (167 crystals), and the shear modulus 4%, mostly too high (57)."}, "notes": ["The constants are the independent ones, in Voigt's notation, with x along a and y in the plane of a and b.", "The first three moduli are a polycrystal's, as Hill's means of Reuss's and Voigt's bounds, and they give the sound speeds and the Debye temperature. The hydrostatic bulk modulus is a single crystal's, in the limit of zero pressure. The minimum conductivity is Cahill's estimate of what vibrations alone would carry in the same solid fully disordered, at high temperature, and isn't the crystal's.", "An elastically stable crystal can still have unstable vibrations.", "With 4f held in the core, any softening from those electrons' order or their response to a strain is left out. In our tests on 19 such crystals of trivalent lanthanides, eight of them elements, the bulk modulus was typically 4% from the measured one.", "The remaining notes are on the crystal's structure and ground state.", "Ho is calculated as trivalent, with its 4f electrons held in the core, so their moment and levels are left out. Its PAW file is pslibrary's, regenerated with an added f projector that was set by agreement with VASP.", "The gap in r²SCAN is usually too narrow, but the 4f levels that are left out, above all Pr's and Tb's, can really lie inside a wide gap, and make the real one narrower still."], "caution": "Some of these results are doubtful; see the notes after them.", "structure": {"cell": {"a": 5.902, "c": 7.51}, "sites": [["K", "1a", 0, 0, 0], ["K", "2d", "1/3", "2/3", 0.3182], ["Ho", "1b", 0, 0, 0.5], ["V", "2d", "1/3", "2/3", 0.7599], ["O", "2d", "1/3", "2/3", 0.9789], ["O", "6i", 0.1746, 0.8254, 0.6779]], "relaxed_in": "r²SCAN", "starting_structure": "a calculated one from the Open Quantum Materials Database"}, "values": {"bulk_modulus_GPa": 49.9, "shear_modulus_GPa": 26.7, "young_modulus_GPa": 68.0, "poisson_ratio": 0.27, "elastically_stable": true, "elastic_constants_GPa": {"C11": 120, "C12": 32.1, "C13": 19.8, "C33": 78.5, "C44": 14.4, "C14": -5.9}, "density_g_per_cm3": 3.75, "hydrostatic_bulk_modulus_GPa": 48.6, "bulk_modulus_bounds_GPa": [48.6, 51.3], "shear_modulus_bounds_GPa": [22.4, 31.0], "universal_anisotropy_index": 2.0, "bulk_over_shear_modulus": 1.87, "young_moduli_along_x_y_z_GPa": [105, 105, 73.3], "linear_compressibilities_along_x_y_z_per_TPa": [5.26, 5.26, 10.1], "longitudinal_sound_speed_km_per_s": 4.78, "transverse_sound_speed_km_per_s": 2.67, "mean_sound_speed_km_per_s": 2.97, "debye_temperature_K": 350, "minimum_lattice_thermal_conductivity_W_per_m_K": 0.88}, "ground_state": {"method": "r²SCAN", "program": "our DFT code", "energy_above_hull_meV_per_atom": 0, "magnetic_order_without_4f_moments": "none"}, "notes_on_the_results": {"notes": ["The crystal is so anisotropic that its polycrystal's shear modulus, and what follows from that, is only a rough guide."]}, "run_times": {"this_property": ["Our DFT code, r²SCAN relaxation in a fixed cell for the elastic constants, 5 runs (14 atoms, 100 k-points): from 8 s (1 step) to 26 s (7 steps) on 16 vCPUs (AMD EPYC), summing to 1.7 min."]}}